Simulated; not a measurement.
{"formula": "Ca2PtGaO6", "space_group": "P2_1/c", "property": "optical response and colour of a metal", "method": {"name": "r²SCAN", "program": "dft", "known_error": "In our tests on 21 metals, its reflectance near 633 nm missed the measured one by 4 percentage points in the median, but by 19 to 28 in copper, TiN and AuAl₂, and in an earlier test by 38 in VN."}, "notes": ["The spectrum is that of independent particles, without local fields or spin–orbit coupling. The free electrons' damping isn't calculated, but taken as 0.1 eV. The transitions between bands are smeared by 0.1 eV, and their lifetimes, which would smooth peaks and dips, are left out.", "A reflectance is a flat surface's at normal incidence, and the colour is that of its mirror reflection in daylight. They and ε are means over polarisations. The film is free-standing and has that mean ε, and the sunlight is AM1.5G. The sphere is far smaller than the wavelength, and a value for a range is a mean over photon energy.", "The lowest plasmon is taken as the first energy at which ε₁ rises through zero with an ε₂ under 2, or under 5 if that zero is sharp. The strongest peak of energy loss can lie far higher."], "structure": {"cell": {"a": 5.36, "b": 5.5, "c": 9.304, "beta": 125.08}, "sites": [["Ca", "4e", 0.2364, 0.056, 0.75], ["Pt", "2a", 0, 0, 0], ["Ga", "2d", 0.5, 0, 0.5], ["O", "4e", 0.1525, 0.2015, 0.4531], ["O", "4e", 0.2526, 0.7041, 0.4517], ["O", "4e", 0.3439, 0.025, 0.2515]], "relaxed_in": "r²SCAN", "starting_structure": "a calculated one from the Alexandria database"}, "values": {"unscreened_plasma_energy_of_free_electrons_eV": 1.71, "polarisation_of_plasmon_and_onset": "none, as they are those of the mean ε", "lowest_plasmon_eV": 0.99, "interband_onset_eV": null, "width_of_clear_window_above_plasmon_eV": 0.25, "reflectance_percent": {"450 nm": 20, "550 nm": 15, "633 nm": 13, "650 nm": 12}, "permittivity_at_633_nm": {"ε1": 4.4, "ε2": 0.7}, "interband_ε2": {"0.5 eV": 7.6, "0.75 eV": 1.1, "1 eV": 0.13, "1.25 eV": 1.1, "1.5 eV": 1.3, "2 eV": 0.63, "3 eV": 2.3, "5 eV": 4.9}, "colour_CIELAB": {"L*": 46, "a*": -1, "b*": -10, "C*": 10}, "sunlight_absorbed_by_an_opaque_piece_percent": 78, "daylight_through_a_10_nm_film_percent": 88, "width_of_hyperbolic_range_eV": 0.0, "absorption_of_a_small_sphere_in_water_um2_per_um3": {"400 to 700 nm": 3.8, "700 to 1350 nm": 3.9}, "mean_interband_ε2_from_800_to_2500_nm": 1.4}, "ground_state": {"method": "r²SCAN", "program": "dft", "energy_above_hull_meV_per_atom": 49, "magnetic_order": "none"}, "notes_on_the_results": {"notes": ["With the transitions between bands, the lowest plasmon lies at 0.99 eV, where the mean ε₁ rises through zero and ε₂, with the free electrons' part, is 0.44.", "Up to 8 eV, the mean ε₂ of the transitions between bands has local peaks of 1.4 at 1.4 eV, 6.5 at 4.7 eV and 4.0 at 6.5 eV. It is already over 1 at 0.3 eV, the lowest energy that is looked at, so no onset is given. But it falls under 1 higher up. Counting only energies below 5 eV, it stays there longest from 1.64 eV, and that stretch ends at 2.56 eV. It stays under 1 from the plasmon up to 1.24 eV, which is a clear window of 0.25 eV.", "Between 0.5 and 5 eV, a small sphere of it in water absorbs with its most prominent peak at 0.83 eV, where its cross-section for each volume is 78 μm² per μm³ and ε is −3.7 + 0.95i for the polarisation that absorbs most. The sphere's plasmon needs ε₁ near −3.5 and a small ε₂."]}, "run_times": {"this_property": ["r²SCAN single point with independent-particle optics (20 atoms, 280 k-points, 140-point k-mesh for the optics, 192 bands, k·p interpolation between the k-points): 66 s on 16 vCPUs (AMD EPYC)."]}}